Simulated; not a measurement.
{"title": "P in place of Si, by its depth in Si(001)-2×1, strained by +1.5% in its plane", "sort": "surface segregation", "process": "epitaxy on Si from the vapour, or its doping, pretreatment or contamination", "equation": "P (deep) + Si (shallow) → P (shallow) + Si (deep)", "surface": "Si(001)-2×1, strained by +1.5% in its plane: rows of dimers, eight to a cell. It is clean.", "series": [{"series": "surface segregation, as the strain changes (dopant: P; crystal: Si; face: (001)-2×1; cover: none)", "what_changes": "the strain", "here": "strained by +1.5% in its plane"}, {"series": "surface segregation, as the dopant changes (crystal: Si; face: (001)-2×1; cover: none; strain: strained by +1.5% in its plane)", "what_changes": "the dopant", "here": "P"}, {"series": "surface segregation, as the cover changes (dopant: P; crystal: Si; face: (001)-2×1; strain: strained by +1.5% in its plane)", "what_changes": "the cover", "here": "none"}], "method": {"slab": "The slab has 14 atomic layers, and was built, before its strain, at the bulk's r²SCAN+rVV10 lattice constants. Its lowest two layers are held, as is the underside's ending of H. The top's reconstruction and cover were chosen, and weren't tested against others. The dopant was relaxed from the lattice's sites. No other form, such as an interstitial, was searched for. For this record DFT relaxed all but the 64 held atoms of the slab's 256 (Si₂₂₃PH₃₂), in a periodic cell of 15.61 by 15.61 Å at 90° (2.44 nm²) that is 30 Å high. Any DFT that went into making the slab beforehand, as for its lattice constants, was done in our DFT code, another plane-wave PAW code.", "dft": "Plane-wave PAW DFT in VASP 6.6.1, with a cutoff of 500 eV, the single k-point (0.25, 0.25), Gaussian smearing of 0.02 eV and a dipole correction. The PAW datasets are VASP's H_GW, P_h and Si, whose projectors are applied in real space on slabs. Structures were converged on r²SCAN+rVV10's own forces, to 0.03 eV/Å unless a doubt says otherwise, by our optimiser, in which a learned potential only chooses the next point. Each energy is then a single point from a fresh start, with its total moment held at a whole number. Where a closed shell on a slab had orbitals that polarise easily, or a narrow gap, a start with opposed moments was tried too, and a triplet if that won, if the gap was narrow or, in r²SCAN+rVV10, if one atom had filled and empty levels close together. A molecule with a small gap was tried at other total moments. Other methods began from r²SCAN+rVV10's moments, and on a slab kept an open shell's total. The lowest state is given, and that search can miss a lower one. The values in HSE06-D3(BJ), rev-vdW-DF2 and RPBE are such single points on r²SCAN+rVV10's structures, and not those methods' own minima or saddles. RPBE has no dispersion term, so can put a state that dispersion binds, as it does a large adsorbed molecule, far too high. Short launches in RPBE start each run, seed its spins, and print the charges of r²SCAN+rVV10's orbitals, which they then hold still. Their energies and forces, of which VASP can warn, aren't used.", "search": "Each slab was relaxed by DFT from the built lattice, with no search for rebuilt forms, so a lower form may exist."}, "known_errors": ["This sort of step missed our check against measurements. Against 6 measured segregation enthalpies on Si(001) and Ge(001), r²SCAN+rVV10 was off by 0.29 eV on average (53% of their mean size), and too low in 4. On the same structures the error was 0.30 eV (53%) in HSE06-D3(BJ), 0.26 eV (47%) in rev-vdW-DF2, 0.28 eV (51%) in RPBE. Of 9 differences over 0.3 eV between those cases, r²SCAN+rVV10 had the right sign in 8, and was off by 0.39 eV (72%) on average. The references are all one laboratory's, from growth that may not have reached equilibrium, and no compound was checked. These checks, and any counts of repeated searches, are from calculations in our DFT code, another code. On our DFT code's structures for 81 cases, VASP's barriers and energies differed from that code's by a mean 0.016 eV in r²SCAN+rVV10 (1.4% of their mean size), by 0.009 eV or less in HSE06-D3(BJ) and RPBE (under 1%), and by 0.031 eV in rev-vdW-DF2 (3%). In the 38 quickest of 64 cases that were repeated whole, r²SCAN+rVV10's values differed by a median 0.013 eV (1%). But three of those searches ended with another path or site, and had values up to fourfold, or 1.5 eV, apart.", "In our DFT code, a finer k-mesh moved barriers and reaction energies by under 0.01 eV on average (under 1%), and by 0.17 eV at most.", "Segregation energies can depend more on the k-mesh than that average, where the dopant gives a carrier. A dopant can also give its carrier to the surface's own states, and its energy then needn't have levelled off by the deep reference's layer. Those tests were in our DFT code.", "Energies are electronic ones, extrapolated to no smearing, with no zero-point, thermal or entropy terms and no spin–orbit coupling. They hold for this slab and coverage, and the slab's size wasn't varied for this case."], "doubts": ["Some of these results are doubtful; see the notes after them."], "values": [{"quantity": "segregation energy to the top atomic layer", "definition": "The neutral slab's energy with the P atom there, less that with it in the ninth atomic layer, so it's negative where the shallower site is favoured. There is one P atom to 244 Å² of the face, so neither state is the dilute bulk's.", "eV": {"r²SCAN+rVV10": -1.11, "HSE06-D3(BJ)": -1.1, "rev-vdW-DF2": -0.9, "RPBE": -0.96}, "agreement": "The slab's 3 methods with dispersion agree on the sign, and span 0.21 eV, or 19% of r²SCAN+rVV10's value. RPBE, without dispersion, has the same sign as r²SCAN+rVV10."}, {"quantity": "segregation energy to the second atomic layer", "definition": "As for the value before, at this site.", "eV": {"r²SCAN+rVV10": -0.35, "HSE06-D3(BJ)": -0.37, "rev-vdW-DF2": -0.33, "RPBE": -0.36}, "agreement": "The slab's 3 methods with dispersion agree on the sign, and span 0.04 eV, or 11% of r²SCAN+rVV10's value. RPBE, without dispersion, has the same sign as r²SCAN+rVV10."}, {"quantity": "segregation energy to the third atomic layer (between the dimer rows)", "definition": "As for the value before, at this site.", "eV": {"r²SCAN+rVV10": 0.04, "HSE06-D3(BJ)": null, "rev-vdW-DF2": 0.02, "RPBE": 0.01}, "agreement": "The slab's 2 methods with dispersion agree on the sign, and span 0.02 eV."}, {"quantity": "segregation energy to the third atomic layer (under a dimer row)", "definition": "As for the value before, at this site.", "eV": {"r²SCAN+rVV10": -0.5, "HSE06-D3(BJ)": -0.52, "rev-vdW-DF2": -0.4, "RPBE": -0.44}, "agreement": "The slab's 3 methods with dispersion agree on the sign, and span 0.12 eV, or 24% of r²SCAN+rVV10's value. RPBE, without dispersion, has the same sign as r²SCAN+rVV10."}, {"quantity": "segregation energy to the fourth atomic layer (between the dimer rows)", "definition": "As for the value before, at this site.", "eV": {"r²SCAN+rVV10": -0.03, "HSE06-D3(BJ)": -0.03, "rev-vdW-DF2": -0.04, "RPBE": -0.05}, "agreement": "The slab's 3 methods with dispersion agree on the sign, and span 0.01 eV."}, {"quantity": "segregation energy to the fourth atomic layer (under a dimer row)", "definition": "As for the value before, at this site.", "eV": {"r²SCAN+rVV10": -0.55, "HSE06-D3(BJ)": -0.58, "rev-vdW-DF2": -0.47, "RPBE": -0.47}, "agreement": "The slab's 3 methods with dispersion agree on the sign, and span 0.11 eV, or 20% of r²SCAN+rVV10's value. RPBE, without dispersion, has the same sign as r²SCAN+rVV10."}, {"quantity": "segregation energy to the sixth atomic layer", "definition": "As for the value before, at this site.", "eV": {"r²SCAN+rVV10": -0.12, "HSE06-D3(BJ)": -0.13, "rev-vdW-DF2": -0.11, "RPBE": -0.11}, "agreement": "The slab's 3 methods with dispersion agree on the sign, and span 0.02 eV, or 17% of r²SCAN+rVV10's value. RPBE, without dispersion, has the same sign as r²SCAN+rVV10."}], "notes": ["HSE06-D3(BJ) gave no energy for the state “P in the third atomic layer (between the dimer rows)”. Its calculation crashed, or ran out of time or memory.", "HSE06-D3(BJ)'s values, and any that build on them, are less sure for the state “P in the second atomic layer”, the state “P in the third atomic layer (under a dimer row)”, the state “P in the fourth atomic layer (between the dimer rows)”, the state “P in the fourth atomic layer (under a dimer row)”, the state “P in the sixth atomic layer” and the state “P in the ninth atomic layer”, where r²SCAN+rVV10's gap is under 0.3 eV, since exact exchange on so few k-points can open a false gap.", "HSE06-D3(BJ)'s exact exchange is on VASP's coarser grid (PRECFOCK = Fast). "], "states": {"about": "All of these are r²SCAN+rVV10's, unless a key names another method. An atom's number is its place in the cell, and a bonded neighbour is any atom within about 1.3 times the sum of the covalent radii, which at a saddle can be a mere contact. An atom's moment is that within its Voronoi cell. A slab's gap and edges are those of the whole thin slab at its k-points, surface states and underside included, so they aren't the material's own. Those points omit Γ, so they can overstate even the slab's gap, and serve only to compare states. The dipole is the whole cell's, and is positive where its positive end is on top. Bader's charges are left out where their basins were doubtful, and on a slab with covalent bonds between like atoms, where their signs can mislead. Hirshfeld's are on another scale, and are usually several times smaller. ", "each": [{"state": "P in the top atomic layer", "formula": "Si₂₂₃PH₃₂", "forms_relaxed_by_dft": 2, "bonded_neighbours_Å": {"P11": "Si12 2.29, Si23 2.33, Si27 2.33"}, "hirshfeld_charges_e": {"P11": -0.1}, "moments_muB": {"cell": 1.0, "Si12": 0.61}, "gap_eV": {"r²SCAN+rVV10": 0.45, "HSE06-D3(BJ)": 0.79}, "band_edges_from_the_vacuum_eV": {"r²SCAN+rVV10": {"highest_filled": -5.27, "lowest_empty": -4.82}, "HSE06-D3(BJ)": {"highest_filled": -5.41, "lowest_empty": -4.62}}, "dipole_e_Å": -0.35, "positions_Å": "P11 8.44 7.80 24.31; Si12 10.73 7.80 24.16; Si23 7.97 5.88 23.08; Si27 7.97 9.72 23.08"}, {"state": "P in the second atomic layer", "formula": "Si₂₂₃PH₃₂", "forms_relaxed_by_dft": 5, "bonded_neighbours_Å": {"P23": "Si11 2.30, Si39 2.32, Si38 2.38, Si7 2.41"}, "hirshfeld_charges_e": {"P23": -0.02}, "moments_muB": {"cell": 1.0, "Si8": 0.25, "Si11": 0.18, "Si3": 0.14, "Si16": 0.13}, "gap_eV": {"r²SCAN+rVV10": 0.25, "HSE06-D3(BJ)": 0.37}, "band_edges_from_the_vacuum_eV": {"r²SCAN+rVV10": {"highest_filled": -5.11, "lowest_empty": -4.86}, "HSE06-D3(BJ)": {"highest_filled": -5.03, "lowest_empty": -4.66}}, "dipole_e_Å": -0.41, "positions_Å": "Si7 8.44 3.99 24.48; Si11 8.80 7.84 23.69; P23 7.97 5.81 22.99; Si38 5.88 5.87 21.85; Si39 9.78 5.82 21.54"}, {"state": "P in the third atomic layer (between the dimer rows)", "formula": "Si₂₂₃PH₃₂", "forms_relaxed_by_dft": 2, "bonded_neighbours_Å": {"P38": "Si58 2.38, Si54 2.38, Si23 2.39, Si22 2.39"}, "hirshfeld_charges_e": {"P38": 0.01}, "moments_muB": {"cell": 1.0, "Si8": 0.11, "Si6": 0.11, "Si11": 0.11, "Si9": 0.11}, "gap_eV": {"r²SCAN+rVV10": 0.12}, "band_edges_from_the_vacuum_eV": {"r²SCAN+rVV10": {"highest_filled": -5.01, "lowest_empty": -4.89}}, "dipole_e_Å": -0.45, "positions_Å": "Si22 3.79 5.95 23.04; Si23 7.92 5.75 23.04; P38 5.85 5.85 21.85; Si54 5.83 3.90 20.49; Si58 5.88 7.81 20.49"}, {"state": "P in the third atomic layer (under a dimer row)", "formula": "Si₂₂₃PH₃₂", "forms_relaxed_by_dft": 2, "bonded_neighbours_Å": {"P39": "Si55 2.30, Si59 2.30, Si23 2.34, Si24 2.34"}, "hirshfeld_charges_e": {"P39": -0.01}, "moments_muB": {"cell": 1.0, "Si8": 0.18, "Si11": 0.18, "Si16": 0.16, "Si3": 0.16}, "gap_eV": {"r²SCAN+rVV10": 0.22, "HSE06-D3(BJ)": 0.33}, "band_edges_from_the_vacuum_eV": {"r²SCAN+rVV10": {"highest_filled": -5.06, "lowest_empty": -4.85}, "HSE06-D3(BJ)": {"highest_filled": -4.98, "lowest_empty": -4.65}}, "dipole_e_Å": -0.43, "positions_Å": "Si23 7.99 5.78 23.02; Si24 11.52 5.92 23.02; P39 9.76 5.85 21.49; Si55 9.74 3.90 20.26; Si59 9.77 7.80 20.26"}, {"state": "P in the fourth atomic layer (between the dimer rows)", "formula": "Si₂₂₃PH₃₂", "forms_relaxed_by_dft": 2, "bonded_neighbours_Å": {"P58": "Si75 2.38, Si74 2.38, Si38 2.39, Si42 2.39"}, "hirshfeld_charges_e": {"P58": 0.01}, "moments_muB": {"cell": 1.0, "Si11": 0.11}, "gap_eV": {"r²SCAN+rVV10": 0.12, "HSE06-D3(BJ)": 0.13}, "band_edges_from_the_vacuum_eV": {"r²SCAN+rVV10": {"highest_filled": -5.01, "lowest_empty": -4.9}, "HSE06-D3(BJ)": {"highest_filled": -4.88, "lowest_empty": -4.75}}, "dipole_e_Å": -0.54, "positions_Å": "Si38 5.85 5.86 21.88; Si42 5.84 9.74 21.87; P58 5.87 7.80 20.48; Si74 3.98 7.80 19.03; Si75 7.76 7.80 19.04"}, {"state": "P in the fourth atomic layer (under a dimer row)", "formula": "Si₂₂₃PH₃₂", "forms_relaxed_by_dft": 2, "bonded_neighbours_Å": {"P59": "Si76 2.33, Si75 2.33, Si43 2.35, Si39 2.35"}, "hirshfeld_charges_e": {"P59": -0.02}, "moments_muB": {"cell": 1.0, "Si11": 0.2, "Si3": 0.17, "Si16": 0.15, "Si8": 0.15}, "gap_eV": {"r²SCAN+rVV10": 0.18, "HSE06-D3(BJ)": 0.27}, "band_edges_from_the_vacuum_eV": {"r²SCAN+rVV10": {"highest_filled": -5.03, "lowest_empty": -4.85}, "HSE06-D3(BJ)": {"highest_filled": -4.93, "lowest_empty": -4.66}}, "dipole_e_Å": -0.49, "positions_Å": "Si39 9.76 5.85 21.59; Si43 9.76 9.75 21.59; P59 9.77 7.80 20.28; Si75 7.79 7.80 19.05; Si76 11.75 7.80 19.05"}, {"state": "P in the sixth atomic layer", "formula": "Si₂₂₃PH₃₂", "forms_relaxed_by_dft": 2, "bonded_neighbours_Å": {"P87": "Si102 2.34, Si75 2.36, Si71 2.36, Si103 2.37"}, "hirshfeld_charges_e": {"P87": 0.01}, "moments_muB": {"cell": 1.0, "Si3": 0.12, "Si8": 0.12, "Si16": 0.12, "Si11": 0.12}, "gap_eV": {"r²SCAN+rVV10": 0.13, "HSE06-D3(BJ)": 0.15}, "band_edges_from_the_vacuum_eV": {"r²SCAN+rVV10": {"highest_filled": -5.02, "lowest_empty": -4.89}, "HSE06-D3(BJ)": {"highest_filled": -4.89, "lowest_empty": -4.74}}, "dipole_e_Å": -0.73, "positions_Å": "Si71 7.73 3.91 19.04; Si75 7.77 7.79 19.04; P87 7.76 5.85 17.70; Si102 5.86 5.85 16.33; Si103 9.74 5.85 16.40"}, {"state": "P in the ninth atomic layer", "formula": "Si₂₂₃PH₃₂", "forms_relaxed_by_dft": 2, "bonded_neighbours_Å": {"P139": "Si122 2.35, Si155 2.36, Si151 2.36, Si123 2.37"}, "hirshfeld_charges_e": {"P139": 0.01}, "moments_muB": {"cell": 1.0}, "gap_eV": {"r²SCAN+rVV10": 0.13, "HSE06-D3(BJ)": 0.14}, "band_edges_from_the_vacuum_eV": {"r²SCAN+rVV10": {"highest_filled": -5.01, "lowest_empty": -4.89}, "HSE06-D3(BJ)": {"highest_filled": -4.88, "lowest_empty": -4.74}}, "dipole_e_Å": -1.06, "positions_Å": "Si122 5.87 7.80 14.99; Si123 9.75 7.80 15.04; P139 7.82 7.80 13.67; Si151 7.81 5.86 12.33; Si155 7.81 9.75 12.33"}]}, "notes_on_the_results": {"doubts": ["In the deep reference the dopant's carrier lies mostly on atoms of the surface. So that is no neutral dopant in the bulk, and each value depends on the reference's depth, through the two charges' attraction."]}, "run_times": ["r²SCAN+rVV10 relaxation in VASP, with the learned potential PET-MAD choosing the steps, 19 runs (256 atoms): 6,281 to 18,681 s each on 32 vCPUs (AMD EPYC).", "r²SCAN+rVV10 single point in VASP, after a rough start in RPBE, 19 runs (256 atoms): 2,027 to 12,709 s each on 32 vCPUs (AMD EPYC, Intel Xeon).", "rev-vdW-DF2 single point in VASP, after a rough start in RPBE, 8 runs (256 atoms): 1,382 to 3,323 s each on 32 vCPUs (AMD EPYC, Intel Xeon).", "RPBE single point in VASP, after a rough start in RPBE, 8 runs (256 atoms): 1,066 to 3,436 s each on 32 vCPUs (AMD EPYC, Intel Xeon).", "HSE06-D3(BJ) single point in VASP, after a rough start in RPBE, 7 runs (256 atoms): 15,850 to 49,864 s each on 32 vCPUs (AMD EPYC, Intel Xeon).", "a single point in VASP, with no result as it passed its time limit, 2 runs: 54,004 s each on 32 vCPUs (AMD EPYC, Intel Xeon)."]}